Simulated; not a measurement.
{"formula": "Fr2UTe3", "space_group": "C2/m", "property": "relaxed structure and formation energy", "method": {"name": "r²SCAN+rVV10", "program": "dft", "known_error": "On compounds of Pa to Cm in our tests, with or without rVV10, it missed over 50 measured formation enthalpies by 0.07 to 0.08 eV per atom and 147 volumes by 2.2% on average."}, "notes": ["DFT took every step of the relaxation. No distortion of lower symmetry was looked for, except any that an order of spins or orbitals brings, so the crystal may be unstable against one.", "The values with spin–orbit coupling rest on a further run, with no atom moved and the spins started along c. All the others leave it out. With Pa to Cm we haven't tested the coupling's effect on the formation energy against measurement, and it can differ much between functionals and between programs.", "The hull is built from a list of measured and predicted phases of these elements, in the same method. Most of those were relaxed by a learned potential and then loosely by DFT, which in a few left the potential's cell as it was.", "A label such as Fr1 counts that element's sites, in the structure's order.", "Our list of phases has no other structure of this formula, so none was compared.", "Nearly all the compounds of Fr from which the hull is built are copies of like elements' compounds, so a missing competing phase is likelier than usual.", "A partly filled 5f shell has several states in r²SCAN, and a calculation can end in one that is up to 0.1 eV per atom above the lowest, with another gap and another ranking of the magnetic orders. In our tests, r²SCAN's volumes for metals with moments on uranium ran from 4% too small to 7% too large.", "The moments on uranium are the spins alone, without the orbital moment, which opposes the spin and is usually as large or larger. The real moments on uranium, and their order, may be quite different, and in many such metals they vanish.", "Francium and uranium have no stable isotopes, so this crystal is radioactive.", "Its two gaps alone don't show whether spin–orbit coupling has inverted the bands.", "r²SCAN+rVV10 can give a metal moments that are too large, or that the real one lacks, and can choose the wrong order."], "caution": "Some of these results are doubtful; see the notes after them.", "values": {"formation_energy_eV_per_atom": -1.154, "energy_above_hull_meV_per_atom": 3, "band_gap_eV": 0.0, "states_at_fermi_level_per_eV_per_atom": 0.21, "unenhanced_sommerfeld_coefficient_mJ_per_K2_per_mol_of_atoms": 0.5, "density_g_per_cm3": 6.55, "volume_Å3_per_atom": 45.11, "magnetic_order": "ferromagnetic", "kind_of_order_is_decided_in_this_method": true, "net_moment_μB_per_formula_unit": 2.0, "formation_energy_with_spin_orbit_eV_per_atom": -1.159, "band_gap_with_spin_orbit_eV": 0.09, "dimensions_of_bonding": 3, "is_polar": false, "nearest_neighbours_Å": {"U–Te": 3.1, "Fr–Te": 3.65}, "neighbours": {"Fr1": "6 Te (2 at 3.65 and 4 at 4.07 Å)", "Fr2": "6 Te (2 at 3.67 and 4 at 3.73 Å) [FrTe₆ octahedron, angles 80 to 100°]", "Fr3": "6 Te (2 at 3.72, 2 at 3.95 and 2 at 4.16 Å) and 1 Fr at 4.15 Å", "U": "6 Te (2 at 3.10 and 4 at 3.12 Å) [UTe₆ octahedron, angles 77 to 103°]", "Te1": "2 U at 3.10 Å (103° apart) and 4 Fr (1 at 3.65, 1 at 3.67 and 2 at 3.95 Å)", "Te2": "2 U at 3.12 Å (100° apart) and 4 Fr at 3.72 to 4.16 Å"}, "lowest_mixture_of_other_formulas": [{"formula": "FrUTe2", "space_group": "P6_3/mmc", "share_of_atoms": 0.667, "formation_energy_eV_per_atom": -1.22, "structure_is_by_analogy": true}, {"formula": "Fr2Te2", "space_group": "Pbam", "share_of_atoms": 0.333, "formation_energy_eV_per_atom": -1.03, "structure_is_by_analogy": true}], "energy_above_that_mixture_meV_per_atom": 3}, "structure": {"cell": {"a": 8.343, "b": 14.356, "c": 9.464, "beta": 107.21}, "sites": [["Fr", "2a", 0, 0, 0], ["Fr", "2d", 0, 0.5, 0.5], ["Fr", "4g", 0, 0.3555, 0], ["U", "4h", 0, 0.1687, 0.5], ["Te", "4i", 0.1737, 0, 0.689], ["Te", "8j", 0.2348, 0.1965, 0.3006]], "relaxed_in": "r²SCAN+rVV10", "before_relaxation": {"source": "a guess, made by putting other elements into another crystal's structure, with its cell estimated from like compounds, by learned potentials and a fit to DFT's volumes", "space_group": "C2/m", "cell": {"a": 8.481, "b": 14.629, "c": 9.468, "beta": 107.67}, "sites": [["Fr", "2a", 0, 0, 0], ["Fr", "2d", 0, 0.5, 0.5], ["Fr", "4g", 0, 0.3564, 0], ["U", "4h", 0, 0.1686, 0.5], ["Te", "4i", 0.1782, 0, 0.692], ["Te", "8j", 0.2336, 0.1984, 0.2982]]}}, "notes_on_the_results": {"notes": ["The states at the Fermi level are averaged over about 0.1 eV. Its bands overlap so little that this average may be what gives it most of them, so they and the Sommerfeld coefficient are only rough.", "Through its 6 Te, U shares edges with 3 U. That count leaves out Fr.", "The formation energy is relative to bcc Fr (a calculated form, as the solid has never been made), α-U and trigonal Te.", "The relaxed crystal is itself among the listed phases, one built by analogy with a form of Rb₂UTe₃.", "Any gap is under 0.05 eV, as the valence and conduction bands touch or nearly do. DFT can miss strong correlation in the 5f bands of uranium, so the real states at the Fermi level may be quite different."]}, "run_times": {"relaxation_and_ground_state": ["r²SCAN+rVV10 single point, 17 runs: from 29 s (12 atoms, 100 k-points, light settings) to 3.3 min (24 atoms, 48 k-points, spin-polarised, light settings) on 16 vCPUs (Intel Xeon), summing to 35 min.", "r²SCAN+rVV10 single point, 3 runs (spin-polarised): from 13 min (24 atoms, 45 k-points) to 85 min (24 atoms, 108 k-points) on 32 vCPUs (Intel Xeon), summing to 2.0 h.", "r²SCAN+rVV10 relaxation, 4 runs (spin-polarised): from 4.9 min (12 atoms, 180 k-points, 2 steps) to 47 min (24 atoms, 96 k-points, 4 steps) on 16 vCPUs (Intel Xeon), summing to 72 min.", "r²SCAN+rVV10 relaxation, 2 runs (24 atoms, spin-polarised): 20 min (45 k-points, 2 steps) and 1.7 h (108 k-points, 4 steps) on 32 vCPUs (Intel Xeon).", "r²SCAN+rVV10 single point with band energies, 5 runs (12 atoms, 192 k-points, spin-polarised): from 3.4 min (bands at 17 k-points) to 4.8 min (bands at 71 k-points) on 16 vCPUs (Intel Xeon), summing to 21 min.", "r²SCAN+rVV10 single point with density of states (12 atoms, 36 k-points, 288-point k-mesh for the density of states, spin-polarised): 2.5 min on 16 vCPUs (Intel Xeon).", "r²SCAN+rVV10+SOC single point with density of states (12 atoms, 36 k-points, 288-point k-mesh for the density of states): 26 min on 16 vCPUs (Intel Xeon).", "r²SCAN+rVV10+SOC single point with band energies, 2 runs (12 atoms, 36 k-points): 9.1 min (bands at 14 k-points) and 74 min (with a search for the band edges over many further k-points) on 16 vCPUs (Intel Xeon).", "Together these used 191 vCPU-hours."]}}